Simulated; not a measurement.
{"formula": "Cu3TiCl2F6", "space_group": "C2/m", "property": "band gap", "method": {"name": "HSE06, without phonons or spin–orbit coupling", "program": "dft", "known_error": "In our tests on 44 magnetic insulators of 3d metals, HSE06 missed the measured gap, mostly an edge of absorption, by 0.7 eV on average, and was usually too wide."}, "notes": ["The least direct gap is taken within one spin.", "Coordinates of k are in the reciprocal axes of the conventional cell.", "The remaining notes are on the crystal's structure and ground state.", "r²SCAN binds monovalent Cu in halides too weakly against divalent Cu and the metal, by 0.3 to 0.5 eV for each Cu atom in our tests against measurement. So it makes the real CuCl, CuBr and CuI unstable, and halides with less Cu too stable.", "r²SCAN+U can choose the wrong magnetic order, or give one to a crystal that really has none."], "caution": "The crystal's structure or ground state is in some doubt; see the notes after the results.", "structure": {"cell": {"a": 14.699, "b": 5.514, "c": 4.864, "beta": 96.6}, "sites": [["Cu", "2a", 0, 0, 0], ["Cu", "4f", 0.25, 0.25, 0.5], ["Ti", "2d", 0, 0.5, 0.5], ["Cl", "4i", 0.1946, 0, 0.1851], ["F", "4i", 0.3857, 0, 0.6221], ["F", "8j", 0.0392, 0.2528, 0.7583]], "relaxed_in": "r²SCAN+U (U = 1.4 eV on Ti)", "starting_structure": "a calculated one from the Alexandria database"}, "values": {"band_gap_eV": 0.11, "gap_type": "indirect", "valence_top_at": "zone-boundary point k = (1, 0, −0.5)", "conduction_bottom_at": "zone-boundary point k = (1, 0, 0)", "least_direct_gap_eV": 0.33, "least_direct_gap_at": "zone-boundary point k = (1, 0, 0)", "sizes_of_the_largest_moments_within_atomic_spheres_μB": {"Cu": 0.85}}, "ground_state": {"method": "r²SCAN+U", "program": "dft", "energy_above_hull_meV_per_atom": 44, "band_gap_eV": 0.0, "magnetic_order": "ferromagnetic", "kind_of_order_is_decided_in_this_method": false}, "notes_on_the_results": {"notes": ["Both edges belong to the minority spin.", "The remaining notes are on the crystal's structure and ground state.", "The magnetic order is undecided, since the lowest states are too close to rank with confidence.", "The ground state's Fermi level lies about 0.3 eV below a gap of about 1.2 eV, with 1 hole between them for every 12 atoms.", "The crystal comes out as a metal with its U, which suits insulators: a U favours moments, and an order of charges or orbitals that would open a gap can be missed."]}, "run_times": {"this_property": ["HSE06 single point with band energies, 3 runs (12 atoms, 75 k-points, spin-polarised): from 97 s to 1.8 min (both of those: bands at 9 k-points) on 16 vCPUs (Intel Xeon), summing to 5.1 min.", "PBEsol+U single point, 2 runs (12 atoms, 15 k-points, spin-polarised): 19 to 53 s each on 4 vCPUs (Intel Xeon).", "PBEsol+U search for the lowest filling of the orbitals (12 atoms, 15 k-points, spin-polarised, light settings): 53 s on 4 vCPUs (Intel Xeon).", "Together these used 89 vCPU-minutes."]}}